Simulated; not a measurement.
{"formula": "MgZnO2", "space_group": "P3m1", "property": "Seebeck coefficient against doping and temperature", "of": {"carriers": "electrons"}, "method": {"name": "Boltzmann equation at a constant relaxation time, on r²SCAN's bands with spin–orbit coupling", "program": "The DFT code and BoltzTraP2 26.3.1"}, "notes": ["BoltzTraP2 interpolated the bands from 151 k-points that symmetry leaves distinct, and misses further points near the edges by about 1 meV.", "Each mass is that of one parabolic band with as many electrons and the same conductivity or Seebeck coefficient.", "The values without an axis are for grains of all orientations side by side.", "While one sign of carrier conducts, the coefficient depends on how the relaxation time changes with energy, and not on its length. The second set of values has scattering in proportion to the density of states, which in doped crystals missed measurements by more, nearly always falling short, and sometimes had the wrong sign.", "The highest power factor is sought among the dopings of 10¹⁷ to 10²¹ per cm³ that give the coefficient the carriers' own sign, and leave the Fermi level within 0.5 eV of the gap.", "Doping only moves the Fermi level in the static crystal's bands, which is crude at 10²¹ per cm³. Phonon drag and polarons are left out, and whether the crystal can be so doped or so heated isn't calculated.", "The remaining notes are on the crystal's structure and ground state.", "The gap of an oxide of Zn, Cd, In or tetravalent Sn in r²SCAN is often half the real one."], "caution": "Some of these results are doubtful; see the notes after them.", "values": {"net_doping_per_cm3": [1e+18, 1e+19, 1e+20, 1e+21], "seebeck_coefficient_microvolt_per_K": {"300 K": [-333, -152, -42, null], "600 K": [-424, -232, -81, null], "900 K": [-478, -284, -116, null]}, "seebeck_coefficient_with_scattering_by_density_of_states_microvolt_per_K": {"300 K": [-284, -113, -23, null], "600 K": [-373, -185, -48, null], "900 K": [-425, -232, -74, null]}, "seebeck_coefficient_by_axis_microvolt_per_K": {"a": {"300 K": [-333, -152, -42, null], "600 K": [-424, -232, -81, null], "900 K": [-478, -283, -115, null]}, "c": {"300 K": [-334, -152, -42, null], "600 K": [-424, -232, -82, null], "900 K": [-479, -284, -116, null]}}, "conductivity_over_relaxation_time_1e18_per_ohm_m_s": {"300 K": [0.096, 0.94, 8.4, null], "600 K": [0.092, 0.91, 8.3, null], "900 K": [0.088, 0.87, 8.1, null]}, "conductivity_over_relaxation_time_by_axis_1e18_per_ohm_m_s": {"a": {"300 K": [0.098, 0.96, 8.6, null], "600 K": [0.094, 0.93, 8.5, null], "900 K": [0.09, 0.89, 8.3, null]}, "c": {"300 K": [0.091, 0.9, 8.1, null], "600 K": [0.088, 0.87, 8.0, null], "900 K": [0.084, 0.84, 7.8, null]}}, "fermi_level_above_the_conduction_band_bottom_eV": {"300 K": [-0.03, 0.05, 0.25, null], "600 K": [-0.12, 0.01, 0.24, null], "900 K": [-0.24, -0.05, 0.23, null]}, "conductivity_mass_in_electron_masses": {"300 K": [0.29, 0.3, 0.33, null], "600 K": [0.31, 0.31, 0.34, null], "900 K": [0.32, 0.32, 0.35, null]}, "seebeck_mass_in_electron_masses": {"300 K": [0.29, 0.29, 0.3, null], "600 K": [0.29, 0.29, 0.3, null], "900 K": [0.3, 0.3, 0.31, null]}, "highest_power_factor_over_relaxation_time_1e10_W_per_m_K2_s": {"300 K": 2.2, "600 K": 6.1, "900 K": 11}, "doping_at_that_power_factor_per_cm3": {"300 K": 1e+19, "600 K": 4e+19, "900 K": 7e+19}, "seebeck_coefficient_at_that_power_factor_microvolt_per_K": {"300 K": -131, "600 K": -132, "900 K": -134}, "gap_of_these_bands_eV": 2.29}, "structure": {"cell": {"a": 3.261, "c": 5.128}, "sites": [["Mg", "1a", 0, 0, 0], ["Zn", "1b", "1/3", "2/3", 0.4939], ["O", "1a", 0, 0, 0.6131], ["O", "1b", "1/3", "2/3", 0.1078]], "relaxed_in": "r²SCAN", "starting_structure": "a calculated one from the Materials Project"}, "ground_state": {"method": "r²SCAN", "program": "dft", "energy_above_hull_meV_per_atom": 53, "magnetic_order": "none"}, "notes_on_the_results": {"notes": ["The bands have a gap of 2.29 eV, against a gap of 2.31 eV without spin–orbit coupling.", "Within 0.3 eV of their bottom, the conduction bands have minima at Γ (one valley).", "A null Seebeck coefficient at one doping is where the Fermi level would lie over 0.5 eV beyond the gap, which wasn't calculated."], "on_the_method": {"known_error": "In our only tests with gaps over 1 eV in r²SCAN, on three oxides and TiCoSb, whose gaps reach 2.2 eV, it fell short of all 14 measured coefficients, typically by a third."}}, "run_times": {"this_property": ["r²SCAN+SOC single point with band energies, 3 runs (4 atoms, 240 k-points): from 10 s (bands at 18 k-points) to 28 s (bands at 101 k-points) on 4 vCPUs, summing to 52 s.", "BoltzTraP2, band interpolation and Boltzmann transport (4 atoms, 8 bands, 151 irreducible k-points): 11 s on 4 vCPUs (AMD EPYC).", "BoltzTraP2, band interpolation and search for valleys (4 atoms, 8 bands, 151 irreducible k-points): 9 s on 4 vCPUs (AMD EPYC).", "Together these used 4.8 vCPU-minutes."]}}